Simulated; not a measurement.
{"formula": "K2LiZnBr5", "space_group": "Cmc2_1", "property": "refractive index and optical absorption", "method": {"name": "r²SCAN+rVV10 by independent particles, moved to HSE06's gap, without excitons, local fields, phonons or spin–orbit coupling", "program": "dft", "known_error": "In our tests on 54 crystals with direct gaps over 1.2 eV, it missed the refractive index measured below the gap by 3% on average, while Abbe numbers were about a quarter too high, and absorption near the edge was often only half the measured."}, "notes": ["The onsets rest on HSE06's gap, which is too narrow in such halides, and leave out excitons, which lower a real edge and so take back part of that error. In our tests on five, that gap lay from 1.5 eV under the measured edge of absorption to 0.3 above it.", "The remaining notes are on the crystal's structure and ground state.", "The gap of a halide in r²SCAN+rVV10 is typically 25 to 35% too narrow, by our tests."], "caution": "Some of these results are doubtful; see the notes after them.", "values": {"refractive_index_at_long_wavelengths": 1.75, "electronic_permittivity": 3.08, "refractive_index_at_589_nm": 1.79, "refractive_index_at_589_nm_by_polarisation": {"along a": 1.79, "along b": 1.78, "along c": 1.79}, "birefringence_at_long_wavelengths": 0.012, "birefringence_at_589_nm": 0.013, "abbe_number": 34, "onset_of_direct_absorption_at_1_per_μm_eV": 4.47, "onset_above_band_gap_eV": 0.3, "onset_of_direct_absorption_at_10_per_μm_eV": 6.24, "direct_absorption_at_589_nm_per_μm": 0, "efficiency_of_an_ideal_solar_cell_0.5_μm_thick_by_direct_absorption_percent": 0.0}, "structure": {"cell": {"a": 4.073, "b": 18.977, "c": 13.249}, "sites": [["K", "4a", 0, 0.1265, 0], ["K", "4a", 0, 0.1349, 0.3673], ["Li", "4a", 0, 0.2223, 0.6479], ["Zn", "4a", 0, 0.4365, 0.2565], ["Br", "4a", 0, 0.0395, 0.6573], ["Br", "4a", 0, 0.2977, 0.0298], ["Br", "4a", 0, 0.315, 0.3086], ["Br", "4a", 0, 0.352, 0.6822], ["Br", "4a", 0, 0.5005, 0.4118]], "relaxed_in": "r²SCAN+rVV10", "starting_structure": "a calculated one from the Alexandria database"}, "ground_state": {"method": "r²SCAN+rVV10", "program": "dft", "energy_above_hull_meV_per_atom": 23, "magnetic_order": "none"}, "notes_on_the_results": {"notes": ["Every transition is moved up by 0.77 eV, which makes the least direct gap 4.18 eV, as in HSE06. That is also its band gap.", "The transition across r²SCAN+rVV10's least direct gap, at Γ, is weak: its Kane energy 2|p|²/m is 0.23 eV, as a mean over polarisations (0.69 along a, 0.00 along b and 0.00 along c). The first transition at that point whose mean Kane energy is 1 eV or more lies 0.26 eV higher.", "Some polarisation reaches 1 per μm at 4.44 eV, and at 4.87 eV all of them do, a spread of 0.43 eV. By axis, it is first reached at 4.87 eV along a, 4.44 eV along b and 4.49 eV along c.", "Up to 11 eV, the mean ε₂, smoothed by 0.1 eV, has a peak of 5.2 at 8.7 eV.", "Spin–orbit coupling, which is left out, narrows the band gap by 0.07 eV, and may move the onsets by as much."]}, "run_times": {"this_property": ["HSE06 single point with band energies (18 atoms, 10 k-points, bands at 4 k-points): 24 s on 16 vCPUs (Intel Xeon).", "r²SCAN+rVV10 single point with independent-particle optics (18 atoms, 40 k-points, 20-point k-mesh for the optics, 159 bands, k·p interpolation between the k-points): 2.2 min on 4 vCPUs (Intel Xeon).", "r²SCAN+rVV10 single point with independent-particle optics (18 atoms, 40 k-points, 1 k-point for the optics, 39 empty bands): 72 s on 4 vCPUs (Intel Xeon).", "Together these used 20 vCPU-minutes."]}}